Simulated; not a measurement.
{"formula": "La6Zn5Ga", "space_group": "Cmmm", "property": "electric field gradients and quadrupole couplings", "method": {"name": "r²SCAN", "program": "dft", "known_error": "In our tests on 74 crystals, 83 quadrupole couplings of various elements lay typically 10% from the measured ones, and within 25% four times in five, though small ones can be far off."}, "caution": "Some of these results are doubtful; see the notes after them.", "values": {"sites": null}, "structure": {"cell": {"a": 5.313, "b": 15.937, "c": 7.522}, "sites": [["La", "4k", 0, 0, 0.2542], ["La", "8n", 0, 0.3341, 0.2519], ["Zn", "2b", 0.5, 0, 0], ["Zn", "4i", 0, 0.1672, 0], ["Zn", "4j", 0, 0.1698, 0.5], ["Ga", "2c", 0.5, 0, 0.5]], "relaxed_in": "r²SCAN", "starting_structure": "a calculated one from the Alexandria database"}, "ground_state": {"method": "r²SCAN", "program": "dft", "energy_above_hull_meV_per_atom": 13, "magnetic_order": "none"}, "notes_on_the_results": {"notes": ["The gradients are for atoms at rest. Vzz is the tensor's principal value of largest size, in 10²¹ V/m², and η its asymmetry. C_Q is the size of eQVzz/h, for ⁶⁹Ga, which has spin 3/2 and Q = +171 mb (Stone, IAEA, INDC(NDS)-0833, 2021). A site's number counts its element's sites in the structure's order. None is given as a value, since a gradient at Ga didn't settle.", "The gradient at Ga didn't settle, since its Vzz of about −0.27 changes by 0.13 on a coarser mesh of k-points.", "Vzz at other sites: La1 +1.57, La2 −1.72, Zn1 +0.98, Zn2 +0.11, Zn3 −0.48. Vzz at Zn2 is unsure, since it changes much with the k-points.", "At another element's site that isn't called unsure, a coarser mesh of k-points may change the gradient by up to a quarter, or by 0.04 × 10²¹ V/m² where it is small."]}, "run_times": {"this_property": ["r²SCAN single point with electric field gradients, 2 runs (12 atoms): 19 s (320 k-points) and 23 s (576 k-points) on 16 vCPUs (AMD EPYC)."]}}